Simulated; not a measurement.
{"formula": "CoAlF6", "space_group": "P-1", "property": "magnetic ground state among collinear orders", "method": {"name": "r²SCAN+U (U = 2.3 eV on Co)", "program": "dft", "known_error": "On oxides and halides with a U in our tests, it told rightly whether a magnet has a net moment or is an antiferromagnet in 158 of 184, missed measured ordered moments by 0.3 μB on average, and gave an order to 10 of 11 that really have none. Its competing phases and elements may have used any of our builds. Put on one zero, their energies agreed within 0.13 meV per atom in nine of ten, but about one magnetic run in fifty ended in another state."}, "notes": ["The moments are spins alone, and a site's is that within a sphere whose radius is about 0.4 of its atom's shortest bond.", "A label such as F3 counts that element's sites, in the structure's order.", "In our tests on five chlorides and bromides, the gap in r²SCAN with a U was up to 1.5 eV too narrow. We have tested no fluoride, whose gap may be several eV too narrow.", "With a U, an order of the d orbitals can distort a crystal far more than it really does."], "caution": "Some of these results are doubtful; see the notes after them.", "values": {"magnetic_order": "antiferromagnetic", "kind_of_order_is_decided_in_this_method": true, "net_moment_μB_per_formula_unit": 0.0, "site_moments_μB": {"Co": [3.19, -3.19], "F3": [0.08, -0.08], "F2": [0.1, -0.1], "F1": [0.1, -0.1]}, "list_of_orders": [{"order": "the ground state's order (spins opposed in none of the Co–Co pairs at 4.86 Å, none at 4.89 Å and all at 5.14 Å)", "energy_meV_per_magnetic_atom": -2.6}, {"order": "spins opposed in all of the Co–Co pairs at 4.86 Å, none at 4.89 Å and all at 5.14 Å", "energy_meV_per_magnetic_atom": -2.3}, {"order": "spins opposed in all of the Co–Co pairs at 4.86 Å, all at 4.89 Å and none at 5.14 Å", "energy_meV_per_magnetic_atom": -1.6}, {"order": "spins opposed in none of the Co–Co pairs at 4.86 Å, all at 4.89 Å and none at 5.14 Å", "energy_meV_per_magnetic_atom": -1.0}, {"order": "parallel spins", "energy_meV_per_magnetic_atom": 0}]}, "structure": {"cell": {"a": 4.861, "b": 4.887, "c": 5.143, "alpha": 62.29, "beta": 62.01, "gamma": 60.69}, "sites": [["Co", "1a", 0, 0, 0], ["Al", "1h", 0.5, 0.5, 0.5], ["F", "2i", 0.1449, 0.3663, 0.7462], ["F", "2i", 0.2538, 0.8494, 0.2623], ["F", "2i", 0.3744, 0.7408, 0.74]], "relaxed_in": "r²SCAN+U (U = 2.3 eV on Co)", "starting_structure": "a calculated one from the Alexandria database"}, "ground_state": {"method": "r²SCAN+U", "program": "dft", "energy_above_hull_meV_per_atom": 21}, "notes_on_the_results": {"notes": ["By their coarse meshes of k-points, the list's energies can be several meV off.", "The crystal's relaxation began in space group R-3 with 8 atoms in the primitive cell, and didn't keep that symmetry.", "Spins are parallel out to 4.92 Å, and opposed in all of the Co–Co pairs at 5.14 Å and in all at 5.16 Å. The spins form alternating (001) layers, 4.3 Å apart.", "This is the lowest state found from nine collinear starts. The list's distances and energies, per Co, are from rougher runs with fewer k-points, on the structure relaxed from parallel spins. With the full k-points, and relaxed only where that promised a gain, this state lies 2.6 meV per Co below parallel spins. Relaxing this order promised next to no gain, so its structure is the one to which the parallel start relaxed. The list leaves out further states, from −0.9 up.", "The electrons with a U may settle in several states, and this is the lowest that a search found in this cell. The orbitals with a U have less symmetry than the starting structure, and the atoms were free to follow. A run that starts from free atoms' orbitals, with high parallel spins, ends instead in a metal. That lies 72 meV per atom above the lowest state that a search of the orbitals finds, with both on a starting guess that a learned potential had relaxed and DFT hadn't."]}}